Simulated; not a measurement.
{"formula": "C24H10Br2F8N4", "space_group": "P-1", "property": "orbital make-up of the electronic states", "method": {"name": "r²SCAN+rVV10, with Löwdin's projections of the states", "program": "our DFT code", "known_error": "In our tests on 61 crystals, our DFT code and VASP agreed within 0.05 eV on a centre and 1 point on a share nine times in ten, but another choice of orbitals often changes a share by 10 to 60% of itself, and typically moves a centre by 0.1 eV, or by 0.3 for an early metal's d and 0.7 for a metal's p."}, "notes": ["Our DFT code projects the states on free atoms' orbitals, made orthogonal by Löwdin's method, and our own script averages over energy, so counts and shares are approximate.", "A shell's centre is the mean energy of the middle 80% of its filled states, over all its element's atoms, and its marks are the means around their 10% and 90% points. Its count includes its share of the bonds, so a formally empty shell has one too.", "Energies are from the valence-band top, and states are counted down to −12 eV. A shell may have gaps between its marks, so its centre is a mean and needn't be a level. Weight in a distant band can pull a mark far out, and the centre too.", "The shares of the highest filled and the lowest empty state are means over any states that are degenerate with them. Those within 0.3 eV can differ, since a flatter band nearby can outweigh that state.", "The rest of the states lies in shells that aren't named, such as most elements' outer s, or in no orbital, as between the atoms.", "These states are calculated without spin–orbit coupling, which would split Br 4p.", "The remaining notes are on the crystal's structure and ground state.", "In a crystal of molecules, the gap in r²SCAN+rVV10 was typically 35 to 45% narrower than by G₀W₀ in our tests."], "caution": "Some of these results are doubtful; see the notes after them.", "values": {"filled_shells": {"C 2p": {"electrons_per_atom": 2.6, "centre_eV": -5.31, "lower_mark_eV": -10.1, "upper_mark_eV": -0.8}, "H 1s": {"electrons_per_atom": 0.7, "centre_eV": -5.81, "lower_mark_eV": -10.1, "upper_mark_eV": -2.9}, "N 2p": {"electrons_per_atom": 3.4, "centre_eV": -3.84, "lower_mark_eV": -9.0, "upper_mark_eV": -0.2}, "Br 4p": {"electrons_per_atom": 4.9, "centre_eV": -2.47, "lower_mark_eV": -5.8, "upper_mark_eV": -1.0}, "F 2p": {"electrons_per_atom": 5.2, "centre_eV": -6.38, "lower_mark_eV": -9.6, "upper_mark_eV": -3.6}}, "shares_within_0.3_eV_of_the_valence_band_top_percent": {"C 2p": 40, "N 2p": 39, "Br 4p": 7, "F 2p": 4, "the rest": 10}, "shares_within_0.3_eV_of_the_conduction_band_bottom_percent": {"C 2p": 46, "N 2p": 44, "Br 4p": 4, "F 2p": 4, "the rest": 2}, "shares_of_the_highest_filled_state_percent": {"N 2p": 67, "C 2p": 8, "F 2p": 4, "the rest": 21}, "shares_of_the_lowest_empty_state_percent": {"C 2p": 47, "N 2p": 42, "Br 4p": 5, "F 2p": 3, "the rest": 2}}, "structure": {"cell": {"a": 5.991, "b": 8.033, "c": 11.905, "alpha": 71.67, "beta": 84.94, "gamma": 80.83}, "sites": [["C", "2i", 0.0146, 0.0764, 0.4577], ["C", "2i", 0.0112, 0.9974, 0.8278], ["C", "2i", 0.0381, 0.1402, 0.0725], ["C", "2i", 0.1126, 0.6266, 0.6782], ["C", "2i", 0.1212, 0.7139, 0.9736], ["C", "2i", 0.1612, 0.7742, 0.5839], ["C", "2i", 0.2277, 0.9854, 0.7761], ["C", "2i", 0.2835, 0.4868, 0.7191], ["C", "2i", 0.3416, 0.7002, 0.9221], ["C", "2i", 0.3825, 0.7692, 0.5346], ["C", "2i", 0.3881, 0.8411, 0.8219], ["C", "2i", 0.4599, 0.3775, 0.4194], ["H", "2i", 0.0554, 0.378, 0.2798], ["H", "2i", 0.1803, 0.0939, 0.4145], ["H", "2i", 0.2508, 0.3724, 0.7931], ["H", "2i", 0.2885, 0.3852, 0.4578], ["H", "2i", 0.4313, 0.8765, 0.4602], ["N", "2i", 0.4781, 0.4341, 0.0432], ["N", "2i", 0.4939, 0.4835, 0.672], ["Br", "2i", 0.2052, 0.8039, 0.2363], ["F", "2i", 0.0587, 0.5892, 0.0689], ["F", "2i", 0.2422, 0.1324, 0.0178], ["F", "2i", 0.2829, 0.1132, 0.6798], ["F", "2i", 0.4085, 0.1652, 0.2328]], "relaxed_in": "r²SCAN+rVV10", "starting_structure": "a measured one from the Crystallography Open Database"}, "ground_state": {"method": "r²SCAN+rVV10", "program": "our DFT code", "energy_above_hull_meV_per_atom": 380, "magnetic_order": "none"}, "notes_on_the_results": {"notes": ["What a shell has below the lowest energy that is counted, as in the 2s bands of N, O and F, is left out, so its count can be short. That limit may run through a band here, so the marks and centres of C 2p and H 1s may depend on it.", "The remaining notes are on the crystal's structure and ground state.", "Its volume ends 6% smaller than in the measured structure from which it began. The calculation leaves out thermal and zero-point expansion."]}, "run_times": {"this_property": ["Our DFT code, r²SCAN+rVV10 single point with density of states (48 atoms, 60 k-points, 400-point k-mesh for the density of states): 1.9 min on 16 vCPUs (AMD EPYC)."]}}